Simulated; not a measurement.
{"formula": "C13H20Br2N4Ni", "space_group": "P-1", "property": "orbital make-up of the electronic states", "method": {"name": "r²SCAN+rVV10, with Löwdin's projections of the states", "program": "our DFT code", "known_error": "In our tests on 61 crystals, our DFT code and VASP agreed within 0.05 eV on a centre and 1 point on a share nine times in ten, but another choice of orbitals often changes a share by 10 to 60% of itself, and typically moves a centre by 0.1 eV, or by 0.3 for an early metal's d and 0.7 for a metal's p."}, "notes": ["Our DFT code projects the states on free atoms' orbitals, made orthogonal by Löwdin's method, and our own script averages over energy, so counts and shares are approximate.", "A shell's centre is the mean energy of the middle 80% of its filled states, over all its element's atoms, and its marks are the means around their 10% and 90% points. Its count includes its share of the bonds, so a formally empty shell has one too.", "Energies are from the valence-band top, and states are counted down to −12 eV. A shell may have gaps between its marks, so its centre is a mean and needn't be a level. Weight in a distant band can pull a mark far out, and the centre too.", "The shares of the highest filled and the lowest empty state are means over any states that are degenerate with them. Those within 0.3 eV can differ, since a flatter band nearby can outweigh that state.", "The rest of the states lies in shells that aren't named, such as most elements' outer s, or in no orbital, as between the atoms. Most metals' empty p shells aren't projected on, so their neighbours' counts and shares take in part of that weight.", "These states are calculated without spin–orbit coupling, which would split Br 4p.", "The remaining notes are on the crystal's structure and ground state.", "Without a U, the gap in r²SCAN+rVV10 of a compound with moments on an open d shell can be several times too narrow.", "r²SCAN+rVV10 can choose the wrong magnetic order, or give one to a crystal that really has none."], "caution": "Some of these results are doubtful; see the notes after them.", "values": {"filled_shells": {"N 2p": {"electrons_per_atom": 3.2, "centre_eV": -5.35, "lower_mark_eV": -10.2, "upper_mark_eV": -0.9}, "H 1s": {"electrons_per_atom": 0.6, "centre_eV": -5.22, "lower_mark_eV": -8.7, "upper_mark_eV": -3.3}, "Ni 3d": {"electrons_per_atom": 8.3, "centre_eV": -2.23, "lower_mark_eV": -4.3, "upper_mark_eV": -0.4}, "C 2p": {"electrons_per_atom": 2.9, "centre_eV": -5.07, "lower_mark_eV": -8.5, "upper_mark_eV": -1.7}, "Br 4p": {"electrons_per_atom": 5.6, "centre_eV": -1.35, "lower_mark_eV": -3.1, "upper_mark_eV": -0.5}}, "shares_within_0.3_eV_of_the_valence_band_top_percent": {"Ni 3d": 43, "Br 4p": 42, "C 2p": 8, "N 2p": 4, "H 1s": 1, "the rest": 2}, "shares_within_0.3_eV_of_the_conduction_band_bottom_percent": {"Ni 3d": 76, "Br 4p": 12, "N 2p": 4, "C 2p": 2, "H 1s": 1, "the rest": 5}, "shares_of_the_highest_filled_state_percent": {"Ni 3d": 41, "Br 4p": 40, "C 2p": 10, "N 2p": 6, "H 1s": 1, "the rest": 2}, "shares_of_the_lowest_empty_state_percent": {"Ni 3d": 74, "Br 4p": 16, "C 2p": 2, "N 2p": 2, "H 1s": 1, "the rest": 4}, "other_spins_edge_below_the_valence_band_top_eV": 0.34, "other_spins_edge_above_the_conduction_band_bottom_eV": 2.36, "top_and_bottom_have_opposite_spins": false}, "structure": {"cell": {"a": 8.224, "b": 8.171, "c": 13.741, "alpha": 85.96, "beta": 74.26, "gamma": 60.96}, "sites": [["N", "2i", 0.0117, 0.3009, 0.0913], ["N", "2i", 0.078, 0.7447, 0.6278], ["N", "2i", 0.1581, 0.7045, 0.881], ["N", "2i", 0.2377, 0.6011, 0.65], ["H", "2i", 0.0057, 0.9369, 0.7434], ["H", "2i", -0.0006, 0.8183, 0.1262], ["H", "2i", 0.0285, 0.5396, 0.7847], ["H", "2i", 0.0895, 0.2296, 0.5739], ["H", "2i", 0.1135, 0.034, 0.5123], ["H", "2i", 0.1549, -0.0114, 0.3322], ["H", "2i", 0.1882, 0.3914, 0.1205], ["H", "2i", 0.2352, 0.4456, 0.4372], ["H", "2i", 0.2485, 0.1435, 0.4511], ["H", "2i", 0.2719, 0.2123, 0.2614], ["H", "2i", 0.2841, 0.3774, 0.9462], ["H", "2i", 0.3075, 0.0559, 0.1668], ["H", "2i", 0.324, 0.2037, 0.859], ["H", "2i", 0.3161, 0.8494, 0.0385], ["H", "2i", 0.3832, 0.849, 0.9033], ["H", "2i", 0.3991, 0.1395, 0.9712], ["H", "2i", 0.3897, 0.7007, 0.4194], ["H", "2i", 0.4602, 0.2025, 0.6386], ["H", "2i", 0.4772, 0.6371, 0.963], ["H", "2i", 0.4662, 0.8019, 0.4953], ["Ni", "2i", 0.3582, 0.6294, 0.7488], ["C", "2i", 0.0243, 0.7773, 0.0483], ["C", "2i", 0.0539, 0.6999, 0.5417], ["C", "2i", 0.0678, 0.1082, 0.2945], ["C", "2i", 0.0895, 0.3426, 0.1635], ["C", "2i", 0.096, 0.2563, 0.9906], ["C", "2i", 0.1079, 0.1701, 0.5008], ["C", "2i", 0.1803, 0.7522, 0.9663], ["C", "2i", 0.2052, 0.5217, 0.5065], ["C", "2i", 0.1961, 0.1745, 0.2207], ["C", "2i", 0.2851, 0.2446, 0.9393], ["C", "2i", 0.316, 0.464, 0.576], ["C", "2i", 0.3489, 0.7737, 0.9675], ["C", "2i", 0.4903, 0.2811, 0.5749], ["Br", "2i", 0.357, 0.9187, 0.7015], ["Br", "2i", 0.3454, 0.6078, 0.2279]], "relaxed_in": "r²SCAN+rVV10", "starting_structure": "a measured one from the Crystallography Open Database"}, "ground_state": {"method": "r²SCAN+rVV10", "program": "our DFT code", "energy_above_hull_meV_per_atom": 164, "magnetic_order": "ferromagnetic", "kind_of_order_is_decided_in_this_method": false}, "notes_on_the_results": {"notes": ["What a shell has below the lowest energy that is counted, as in the 2s bands of N, O and F, is left out, so its count can be short. That limit may run through a band here, so the marks and centres of N 2p may depend on it.", "The remaining notes are on the crystal's structure and ground state.", "Its volume ends 7% smaller than in the measured structure from which it began. The calculation leaves out thermal and zero-point expansion.", "The magnetic order is undecided, since the lowest states are too close to rank with confidence."]}, "run_times": {"this_property": ["Our DFT code, r²SCAN+rVV10 single point with density of states (80 atoms, 48 k-points, 320-point k-mesh for the density of states, spin-polarised): 16 min on 16 vCPUs (Intel Xeon)."]}}